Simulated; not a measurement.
{"step": "Al(C2H5)2Br* → Al(C2H5)2* + Br*", "face": "Al₃Ta(110)", "about": "Part of a network of reactions for the thermal atomic layer deposition of Al3Ta on itself. The slab was cut from the crystal at rev-vdW-DF2's lattice (a = 3.846, c = 8.550 Å), and is 8.1 Å thick, with its lowest 57% of atoms held and Al outermost. In rev-vdW-DF2 it had the lowest surface energy of 23 endings of 9 low-index faces that aren't polar, each in its smallest cell, at chemical potentials midway between those of the film's equilibria with its two neighbouring solids. In rev-vdW-DF2's tests of this slab with Cl, CO and an adatom, a finer k-mesh than the energies' moved an energy of adsorption by up to 0.01 eV (0.7%), a wider cell (where the site was the same) by 0.01 eV (0.6%), and more held layers by 0.04 eV (2.3%), where the percentages are of those energies' mean size.", "method": "Plane-wave PAW DFT in our DFT code. rev-vdW-DF2 made the structures and vibrations, from starts that learned potentials proposed, and r²SCAN+rVV10, optB88-vdW and RPBE are single points on those structures. optB88-vdW is close kin to rev-vdW-DF2, so their agreement shows little, and RPBE has no dispersion, so it binds large fragments too weakly. A star marks what is adsorbed. Each fragment is alone in its cell on a clean face, where a film that grows is crowded and rough. Energies are electronic, with no zero-point energy unless they say so. The slab is Al66Ta18, with its lowest 48 atoms held, in a cell of 1.40 nm² by 27.5 Å, with a dipole correction. Its k-mesh is 2×2 shifted for structures and 3×3 for energies, which are extrapolated from a Gaussian smearing of 0.2 eV. Each energy had a search for lower electronic states. rev-vdW-DF2's also tested for a magnet, and the other methods have spin only where it found one. Wavenumbers are with the slab held still, so by the reduced mass the stretch of a bond to one of its atoms is too low, by up to about half where that atom is much the lighter. Reactants and products are each at their lowest found, and apart, from runs that aren't among those timed here. Free molecules and solids were relaxed in rev-vdW-DF2 too, in cells and meshes of their own, and each method has one cutoff for them and the slab. Atoms count as bonded within 1.22 times the sum of their covalent radii plus 0.1 Å, and hollows of different stacking aren't told apart.", "search": "The learned potential PET-MAD began 18 scans and 40 guesses with the bonds half made, and refined the lowest, which it also tried at 24 other places. Another learned potential climbed from 32 copies of the lowest tops. DFT tried 5 of the lowest paths, and a lower one may exist. Moves between sites and conformers are taken to be faster than the step. One calculator jumped between all these structures, which is the likely cause of any warning on its trajectory's energy.", "known_errors": ["Against 15 barriers of small molecules on Ru, Rh, Ir and NiAl, derived from measurements (three are those of functionals that match molecular beams, one of them RPBE), the mean absolute error was 0.41 eV (46% of the mean size) in rev-vdW-DF2, 0.50 (55%) in r²SCAN+rVV10, 0.35 (39%) in optB88-vdW and 0.16 (18%) in RPBE. On average rev-vdW-DF2 put the 7 from the gas 0.56 eV (77%) too low, the 5 splittings on the surface 0.29 eV (31%) too low and the 3 recombinations 0.28 eV (22%) too high. In rev-vdW-DF2, 29 differences between them of over 0.2 eV (0.87 on average) were 58% off, and 86% had the right sign. So rev-vdW-DF2 missed our pass mark (0.2 eV and 25%, with differences under 50% off and 85% right in sign). RPBE met it. Trends between faces are barely tested. No measured case had a halogen, a precursor or a large ligand, or was on Mo or a silicide.", "In all 26 whole reactions that were checked against tabulated enthalpies (of metal halides, carbonyls and RuO₄), all four methods put the way from the gaseous precursor to the film too far uphill, by a mean 1.6 to 1.9 eV a molecule (47% to 57% of the mean size). Their spread doesn't show this error, and how it's shared among the steps is unknown.", "A random 162 steps were searched again on PET-MAD alone, about three times as hard and from another seed. In rev-vdW-DF2 its top was over 0.1 eV lower (about 14% of a typical barrier) in 24, and that much higher in 11. Only 10 of the lower ones were converged saddles that lead to the products, and those were at most 0.5 eV lower.", "As a test of the program alone, VASP made r²SCAN+rVV10 single points on the same structures for 1099 steps of smaller fragments without spin. Its barriers differed from our DFT code's by a mean 0.004 eV (0.6% of their mean size), and by at most 0.03."], "outcome": "The top is a saddle that was converged on DFT's forces, with a negative curvature along its mode. DFT relaxations from its two sides gave the structures before and after it. Those could stop at 0.05 eV/Å, so either may be a shelf and no true minimum.", "top_above_the_reactants_eV": {"rev-vdW-DF2": 0.4, "r²SCAN+rVV10": 0.43, "optB88-vdW": 0.39, "RPBE": 0.34, "range": "0.09 eV, 23% of their mean size (0.04 eV without RPBE)"}, "top_above_the_free_molecule_eV": {"rev-vdW-DF2": -1.35, "r²SCAN+rVV10": -1.46, "optB88-vdW": -1.34, "RPBE": -0.21, "range": "1.25 eV, 115% of their mean size (0.12 eV without RPBE)", "signs": "agree"}, "reaction_energy_eV": {"rev-vdW-DF2": 0.4, "r²SCAN+rVV10": 0.5, "optB88-vdW": 0.39, "RPBE": 0.17, "range": "0.33 eV, 90% of their mean size (0.11 eV without RPBE)", "signs": "agree"}, "rates": {"about": "By transition-state theory, at kT/h over the highest in free energy of the top and the two sides, with no tunnelling, diffusion or count of equivalent paths. Where two fragments meet, a constant is per site, and is to be multiplied by both coverages. The adsorbate's atoms vibrate harmonically on a rigid slab, with imaginary modes and those under 50 cm⁻¹ raised to that, which understates the entropy of what is loosely bound.", "°C": [200, 300, 400], "forward": {"rev-vdW-DF2_zero_point_change_to_the_top_eV": -0.01, "rev-vdW-DF2_prefactor_over_the_top_at_300_°C_per_s": "2.8e+12", "log10_rate_constant_per_s": {"rev-vdW-DF2": [8.3, 9.0, 9.6], "r²SCAN+rVV10": [7.9, 8.7, 9.3], "optB88-vdW": [8.4, 9.1, 9.6], "RPBE": [8.9, 9.5, 10.0], "range": [1.0, 0.8, 0.7], "range_without_RPBE": [0.5, 0.4, 0.3]}}, "backward": {"rev-vdW-DF2_zero_point_change_to_the_top_eV": 0.0, "rev-vdW-DF2_prefactor_over_the_top_at_300_°C_per_s": "2.0e+11", "log10_rate_constant_per_s": {"rev-vdW-DF2": [11.3, 11.3, 11.3], "r²SCAN+rVV10": [12.0, 11.9, 11.8], "optB88-vdW": [11.2, 11.2, 11.2], "RPBE": [9.4, 9.8, 10.0], "range": [2.6, 2.1, 1.8], "range_without_RPBE": [0.8, 0.7, 0.6]}}, "from_the_gas": {"about": "Of an ideal gas that is trapped at every collision, and then either leaves or takes this step, on 15 sites a nm².", "collisions_per_site_and_s_at_10_Pa": [6300.0, 5700.0, 5300.0], "log10_chance_per_collision": {"rev-vdW-DF2": [0.0, 0.0, 0.0], "r²SCAN+rVV10": [0.0, 0.0, 0.0], "optB88-vdW": [0.0, 0.0, 0.0], "RPBE": [-4.0, -4.2, -4.4], "range": [4.0, 4.2, 4.4], "range_without_RPBE": [0.0, 0.0, 0.0]}}}, "in_rev-vdW-DF2": {"apart": {"Al(C2H5)2Br*": "Al to 3 Al and 1 Ta; Br to 1 Al; C to 1 Al", "Al(C2H5)2*": "Al to 4 Al and 1 Ta", "Br*": "Br to 2 Al"}, "along_the_path": {"before": {"eV_against_the_top_on_the_structures_mesh": -0.3, "parting_Al1–Br2_Å": 2.57, "bonded": "Al to 3 Al and 1 Ta; Br to 1 Al; C to 1 Al"}, "top": {"eV_against_the_top_on_the_structures_mesh": 0.0, "parting_Al1–Br2_Å": 5.37, "bonded": "Al to 2 Al and 1 Ta; Br to 1 Al; C to 1 Al"}, "after": {"eV_against_the_top_on_the_structures_mesh": -0.02, "parting_Al1–Br2_Å": 5.84, "bonded": "Al to 2 Al and 1 Ta; Br to 2 Al; C to 1 Al"}}, "at_the_top": {"bonds_to_the_slab_Å": {"Al1–Al(s)": [2.62, 2.8], "Al1–Ta(s)": [2.72], "Br2–Al(s)": [2.42], "C3–Al(s)": [2.24]}, "own_bonds_Å": {"Al1–C3": 2.19, "C3–C6": 1.54, "Al1–C10": 1.99, "C10–C13": 1.53}, "bader_charge_e": -1.07, "bader_charges_e": {"Al1": 1.27, "Br2": -0.78, "C3": -0.86, "C6": 0.01, "C10": -0.65, "C13": 0.02}, "work_function_eV": {"clean": 4.01, "with_it": 4.09}, "d_band_centre_of_the_bonded_atoms_when_clean_eV": 0.47, "largest_move_of_a_slab_atom_Å": 0.18, "wavenumbers_cm-1": "13i 33 41 58 82 90 118 130 137 154 158 190 214 247 286 306 376 523 565 586 871 903 928 931 955 1005 1155 1169 1198 1218 1352 1367 1382 1392 1422 1424 1443 1446 2881 2886 2903 2915 2926 2937 2949 2966 2970 2985", "structure_Å": "Al1 0.00 0.00 1.47; Br2 4.86 -2.06 2.46; C3 -1.42 -1.42 2.36; H4 -1.90 -2.41 2.22; H5 -0.62 -1.66 3.09; C6 -2.46 -0.46 2.96; H7 -2.03 0.52 3.22; H8 -2.91 -0.87 3.88; H9 -3.29 -0.26 2.26; C10 0.95 0.46 3.16; H11 1.39 -0.49 3.50; H12 0.20 0.72 3.92; C13 2.04 1.53 3.09; H14 2.48 1.74 4.08; H15 1.66 2.50 2.72; H16 2.87 1.22 2.44; Ta(s) 0.09 0.38 -1.23; Al(s) 1.47 -1.83 -0.05; Al(s) -1.34 -1.82 0.16; Al(s) 4.15 -1.78 0.17"}}, "notes": ["No barrier was sought between the gas and its adsorbed state.", "In r²SCAN+rVV10 the top lies below the reactants or the products, so the barrier is only the rise to the higher of those."], "run_times": ["a search for a fragment's poses with the learned potential PET-MAD (100 atoms): 497 s on 16 vCPUs (AMD EPYC).", "a search for a step's saddles with the learned potential PET-MAD (100 atoms): 1,367 s on 16 vCPUs (AMD EPYC).", "rev-vdW-DF2 search for a saddle and its ends in our DFT code, with the learned potential PET-MAD choosing the steps, 2 runs (100 atoms): 694 to 4,144 s each on 16 vCPUs (AMD EPYC, Intel Xeon).", "rev-vdW-DF2 relaxation of a slab in our DFT code (84 atoms): 35 s on 16 vCPUs (AMD EPYC).", "rev-vdW-DF2 single point on a slab in our DFT code, with a search for lower electronic states, 3 runs (84 to 100 atoms): 17 to 462 s each on 16 vCPUs (AMD EPYC, Intel Xeon).", "r²SCAN+rVV10 single point on a slab in our DFT code, with a search for lower electronic states, 2 runs (84 to 100 atoms): 101 to 138 s each on 16 vCPUs (AMD EPYC).", "optB88-vdW single point on a slab in our DFT code, with a search for lower electronic states, 2 runs (84 to 100 atoms): 38 to 84 s each on 16 vCPUs (AMD EPYC).", "RPBE single point on a slab in our DFT code, with a search for lower electronic states, 2 runs (84 to 100 atoms): 43 to 234 s each on 16 vCPUs (AMD EPYC, Intel Xeon).", "searches for saddles and their ends with a learned potential, and not DFT (100 atoms): 31 s on one shared H100.", "rev-vdW-DF2 force constants of an adsorbate by finite differences in our DFT code, 3 runs (100 atoms): 454 to 2,024 s each on 16 vCPUs (AMD EPYC, Intel Xeon)."]}